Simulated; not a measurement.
{"material": "Hf on O-terminated diamond(001)", "family": "contacts to diamond", "design": {"semiconductor": "diamond", "face": "(001)", "contact": "Hf", "termination": "O"}, "name": "Hf on O-terminated diamond(001)", "semiconductor": "diamond", "semiconductor_face": "(001)", "contact": "Hf", "contact_structure": "hcp", "contact_space_group": "P6_3/mmc", "spin": "none, so any magnetic order is left out", "terminating_element": "O", "segregated_element": null, "method": "Periodic cells of alternating semiconductor and contact, each with two interfaces and its own orientation of the contact, which takes the strain. The learned potential PET-MAD chose each cell's endings and arrangement. Our DFT code then relaxed all but the semiconductor's middle in r²SCAN (PAW, 480 eV). A barrier joins r²SCAN's Fermi level to the bulk's HSE06 band edges through the electrostatic potential in that middle, with spin–orbit coupling in the valence edge. It and the interface energy are means of the cell's two interfaces. The interface energy is against the bulk semiconductor and the strained contact, whose strain energy is the learned potential's, at the chemical potentials given, which are in the middle of any range that is left free, and against the pure element for any added atoms. That with no reservoir has each cell at the potentials that favour it least, of those that the two crystals allow. A relaxation has settled once its forces are under 0.12 eV/Å and the next step promises under 0.03 eV, or once they are under 0.35 eV/Å and two steps have gained under 0.03 eV.", "check_against_measurements": {"summary": "This method failed its comparison with measurements on such contacts. Against published hole barriers of 38 contacts on bare or terminated diamond, it was 0.62 eV off (root mean square), and 0.31 eV too high on average. The difference between two contacts or terminations was 0.66 eV off, which ties with the 0.67 eV of predicting none. Compounds and interface energies are unchecked. That comparison came before terminated faces were made to keep their order, and a rerun of most of those cases was no better. The calculated gap is 5.30 eV, against a measured 5.47 (as quoted by Baumann and Nemanich, Journal of Applied Physics 83, 2072, 1998). So these values are this method's, and aren't known to be a real contact's.", "properties": {}}, "notes": ["with one cell, the barrier is that of the arrangement found, and another search could give a different one", "the interface energy includes the added atoms' binding, against their own gas or crystal, so it can be negative", "every interface is clean and at 0 K; the search lets the outer 3 to 4 Å of each crystal mix, which for a reactive metal can take up most or all of the contact, as that may be only 11 Å thick", "the search is short and can miss the lowest arrangement, and the barriers have no image lowering or band bending", "the k-mesh is shifted to leave out the zone's centre, so states at a band's very edge aren't sampled; a negative barrier means that the Fermi level lies in the band, and its size is rough", "VASP supplied the band edges' small steps from the k-mesh to the true extrema, and the spin–orbit shift", "each face has one terminating atom for each of its outer atoms, and the search favoured arrangements that keep that layer on it under the contact"], "electron_barrier_eV": 2.93, "hole_barrier_eV": 2.37, "hse06_band_gap_eV": 5.3, "interface_energy_J_per_m2": -6.0, "interface_energy_with_no_reservoir_J_per_m2": -6.0, "values_are": "means over the cells", "cells_without_a_result": 0, "barrier_standard_error_eV": 0.52, "barrier_standard_error_is": "from the 0.52 eV by which such a contact's cells usually scatter", "chemical_potentials_against_the_elements_eV": {"C": 0.0, "Hf": 0.0}, "cells": [{"contact_face": "(10-10)", "contact_strains_percent": [5.0, -0.2], "area_angstrom2": 50.7, "formula": "C168Hf29O16", "electron_barrier_eV": 2.93, "hole_barrier_eV": 2.37, "interface_energy_J_per_m2": -6.0, "k_mesh": [6, 4, 1], "largest_force_eV_per_angstrom": 0.261, "relaxation_settled": true, "thickest_mixed_layer_angstrom": 0.0, "contact_atoms": 29, "contact_atoms_over_3.6_angstrom_from_the_semiconductors": 18, "structure_from_the_learned_potential": {"lattice_angstrom": [[5.035, 0.0, 0.0], [0.0, 10.071, 0.0], [-0.351, 3.778, 33.264]], "species": ["Hf", "Hf", "Hf", "Hf", "Hf", "Hf", "Hf", "Hf", "Hf", "O", "O", "O", "O", "O", "O", "O", "O", "C", "C", "C", "C", "C", "C", "C", "C", "C", "C", "C", "C", "C", "C", "C", "C", "C", "C", "C", "C", "C", "C", "C", "C", "C", "C", "C", "C", "C", "C", "C", "C", "C", "C", "C", "C", "C", "C", "C", "C", "C", "C", "C", "C", "C", "C", "C", "C", "C", "C", "C", "C", "C", "C", "C", "C", "C", "C", "C", "C", "C", "C", "C", "C", "C", "C", "C", "C", "C", "C", "C", "C", "C", "C", "C", "C", "C", "C", "C", "C", "C", "C", "C", "C", "C", "C", "C", "C", "C", "C", "C", "C", "C", "C", "C", "C", "C", "C", "C", "C", "C", "C", "C", "C", "C", "C", "C", "C", "C", "C", "C", "C", "C", "C", "C", "C", "C", "C", "C", "C", "C", "C", "C", "C", "C", "C", "C", "C", "C", "C", "C", "C", "C", "C", "C", "C", "C", "C", "C", "C", "C", "C", "C", "C", "C", "C", "C", "C", "C", "C", "C", "C", "C", "C", "C", "C", "C", "C", "C", "C", "C", "C", "C", "C", "C", "C", "C", "C", "O", "O", "O", "O", "O", "O", "O", "O", "Hf", "Hf", "Hf", "Hf", "Hf", "Hf", "Hf", "Hf", "Hf", "Hf", "Hf", "Hf", "Hf", "Hf", "Hf", "Hf", "Hf", "Hf", "Hf", "Hf"], "cartesian_positions_angstrom": [[0.5, 3.778, -14.111], [0.629, 0.75, -13.932], [0.66, 6.966, -13.846], [2.493, 3.706, -11.936], [4.999, 8.882, -11.927], [2.514, 0.4, -11.496], [5.029, 5.322, -11.476], [5.018, 2.248, -11.458], [2.508, 7.283, -11.389], [1.262, 8.816, -10.24], [3.844, 3.781, -10.24], [1.188, 3.784, -10.22], [3.761, 8.809, -10.204], [1.228, 1.264, -10.094], [1.248, 6.284, -10.088], [3.808, 1.255, -10.086], [3.811, 6.285, -10.101], [0.824, 8.815, -8.874], [4.215, 8.815, -8.859], [0.82, 3.778, -8.855], [4.208, 3.78, -8.857], [0.823, 1.25, -8.789], [0.825, 6.312, -8.789], [4.215, 1.256, -8.783], [4.216, 6.298, -8.792], [1.181, 7.571, -8.012], [1.183, 10.058, -8.018], [3.849, 2.527, -8.011], [1.168, 5.037, -8.021], [3.862, 7.563, -8.014], [3.859, 10.064, -8.013], [3.851, 5.031, -8.014], [1.176, 2.522, -8.016], [2.521, 7.564, -7.194], [2.522, 10.067, -7.196], [2.507, 5.034, -7.207], [2.511, 2.527, -7.195], [5.035, 2.531, -7.032], [5.034, 5.024, -7.034], [5.037, 7.572, -7.031], [5.036, 10.058, -7.038], [2.523, 3.784, -6.273], [2.515, 1.264, -6.276], [2.513, 6.296, -6.28], [2.513, 8.814, -6.267], [5.033, 1.258, -6.183], [-0.004, 6.297, -6.185], [5.028, 3.778, -6.175], [0.003, 8.816, -6.168], [3.762, 1.259, -5.338], [1.267, 1.268, -5.336], [1.269, 3.778, -5.344], [3.764, 3.78, -5.33], [3.761, 6.3, -5.342], [1.266, 6.291, -5.343], [3.762, 8.813, -5.336], [1.272, 8.812, -5.326], [3.766, 2.52, -4.451], [1.269, 5.033, -4.451], [3.766, 5.04, -4.45], [1.274, 7.549, -4.449], [3.761, 7.557, -4.45], [3.764, 0.0, -4.451], [1.27, 2.528, -4.448], [1.272, 0.005, -4.45], [2.518, 7.553, -3.561], [2.518, 0.0, -3.561], [2.518, 2.518, -3.561], [2.518, 5.036, -3.561], [0.0, 7.553, -3.561], [0.0, 0.0, -3.561], [0.0, 2.518, -3.561], [5.036, 5.036, -3.561], [2.518, 8.812, -2.67], [2.518, 1.259, -2.67], [2.518, 3.777, -2.67], [2.518, 6.294, -2.67], [0.0, 8.812, -2.67], [0.0, 1.259, -2.67], [5.036, 3.777, -2.67], [5.036, 6.294, -2.67], [3.777, 6.294, -1.78], [3.777, 8.812, -1.78], [3.777, 1.259, -1.78], [3.777, 3.777, -1.78], [1.259, 6.294, -1.78], [1.259, 8.812, -1.78], [1.259, 1.259, -1.78], [1.259, 3.777, -1.78], [3.777, 7.553, -0.89], [3.777, 10.071, -0.89], [3.777, 2.518, -0.89], [3.777, 5.036, -0.89], [1.259, 7.553, -0.89], [1.259, 10.071, -0.89], [1.259, 2.518, -0.89], [1.259, 5.036, -0.89], [0.0, 5.036, 0.0], [0.0, 7.553, 0.0], [0.0, 0.0, 0.0], [0.0, 2.518, 0.0], [2.518, 5.036, 0.0], [2.518, 7.553, 0.0], [2.518, 0.0, 0.0], [2.518, 2.518, 0.0], [0.0, 6.294, 0.89], [0.0, 8.812, 0.89], [0.0, 1.259, 0.89], [5.036, 3.777, 0.89], [2.518, 6.294, 0.89], [2.518, 8.812, 0.89], [2.518, 1.259, 0.89], [2.518, 3.777, 0.89], [1.259, 3.777, 1.78], [1.259, 6.294, 1.78], [1.259, 8.812, 1.78], [1.259, 1.259, 1.78], [3.777, 3.777, 1.78], [3.777, 6.294, 1.78], [3.777, 8.812, 1.78], [3.777, 1.259, 1.78], [1.259, 5.036, 2.67], [1.259, 7.553, 2.67], [1.259, 0.0, 2.67], [1.259, 2.518, 2.67], [3.777, 5.036, 2.67], [3.777, 7.553, 2.67], [3.777, 0.0, 2.67], [3.777, 2.518, 2.67], [2.518, 2.518, 3.561], [2.518, 5.036, 3.561], [2.518, 7.553, 3.561], [2.518, 0.0, 3.561], [5.036, 2.518, 3.561], [5.036, 5.036, 3.561], [5.036, 7.553, 3.561], [0.0, 0.0, 3.561], [2.516, 1.271, 4.447], [0.005, 1.27, 4.448], [5.034, 6.308, 4.446], [2.514, 6.308, 4.442], [5.035, 3.761, 4.453], [2.52, 3.765, 4.449], [2.516, 8.801, 4.459], [5.034, 8.798, 4.456], [3.775, 3.76, 5.337], [1.262, 1.267, 5.335], [1.257, 6.308, 5.331], [3.778, 1.279, 5.331], [3.772, 6.302, 5.326], [1.262, 3.748, 5.336], [1.258, 8.812, 5.347], [3.776, 8.796, 5.35], [3.774, 5.041, 6.169], [1.258, 5.037, 6.16], [3.778, 0.015, 6.178], [1.26, 0.016, 6.193], [1.25, 2.495, 6.278], [3.771, 7.532, 6.279], [3.773, 2.509, 6.276], [1.254, 7.549, 6.272], [2.514, 5.04, 7.016], [5.034, 5.039, 7.018], [5.032, 0.012, 7.038], [2.523, 0.013, 7.048], [-0.008, 2.498, 7.196], [2.514, 2.506, 7.198], [5.032, 7.543, 7.199], [2.512, 7.547, 7.204], [5.031, 3.847, 7.962], [2.517, 3.856, 7.958], [0.005, 8.891, 7.972], [2.517, 8.891, 7.99], [2.52, 6.198, 8.042], [5.041, 6.206, 8.045], [5.042, 1.168, 8.061], [2.522, 1.177, 8.084], [1.256, 4.176, 8.761], [3.776, 4.182, 8.761], [3.783, 9.225, 8.778], [1.26, 9.229, 8.783], [1.257, 5.801, 8.847], [3.786, 5.805, 8.846], [1.259, 0.782, 8.896], [3.788, 0.781, 8.893], [1.285, 3.645, 10.023], [3.755, 3.647, 10.023], [3.811, 8.701, 10.051], [1.232, 8.699, 10.053], [1.287, 6.087, 10.244], [3.755, 6.092, 10.242], [1.222, 1.058, 10.28], [3.823, 1.058, 10.277], [2.522, 7.613, 11.171], [0.002, 2.557, 11.15], [2.518, 4.501, 11.497], [5.041, 9.673, 11.478], [-0.002, 6.179, 11.986], [2.509, 2.202, 13.365], [2.517, 9.266, 13.738], [2.508, 6.119, 13.997], [5.026, 0.99, 14.268], [5.04, 4.023, 13.931], [5.033, 7.992, 14.314], [2.494, 0.907, 16.285], [2.517, 3.974, 16.099], [2.493, 7.759, 16.471], [5.018, 2.623, 16.984], [5.037, 5.852, 16.517], [4.99, 9.446, 16.896], [2.578, 2.557, 19.1], [2.767, 5.721, 18.824], [2.796, 9.43, 19.159]]}, "structure_relaxed_in_r2scan": {"lattice_angstrom": [[5.035, 0.0, 0.0], [0.0, 10.071, 0.0], [-0.134, 3.775, 33.207]], "species": ["Hf", "Hf", "Hf", "Hf", "Hf", "Hf", "Hf", "Hf", "Hf", "O", "O", "O", "O", "O", "O", "O", "O", "C", "C", "C", "C", "C", "C", "C", "C", "C", "C", "C", "C", "C", "C", "C", "C", "C", "C", "C", "C", "C", "C", "C", "C", "C", "C", "C", "C", "C", "C", "C", "C", "C", "C", "C", "C", "C", "C", "C", "C", "C", "C", "C", "C", "C", "C", "C", "C", "C", "C", "C", "C", "C", "C", "C", "C", "C", "C", "C", "C", "C", "C", "C", "C", "C", "C", "C", "C", "C", "C", "C", "C", "C", "C", "C", "C", "C", "C", "C", "C", "C", "C", "C", "C", "C", "C", "C", "C", "C", "C", "C", "C", "C", "C", "C", "C", "C", "C", "C", "C", "C", "C", "C", "C", "C", "C", "C", "C", "C", "C", "C", "C", "C", "C", "C", "C", "C", "C", "C", "C", "C", "C", "C", "C", "C", "C", "C", "C", "C", "C", "C", "C", "C", "C", "C", "C", "C", "C", "C", "C", "C", "C", "C", "C", "C", "C", "C", "C", "C", "C", "C", "C", "C", "C", "C", "C", "C", "C", "C", "C", "C", "C", "C", "C", "C", "C", "C", "C", "O", "O", "O", "O", "O", "O", "O", "O", "Hf", "Hf", "Hf", "Hf", "Hf", "Hf", "Hf", "Hf", "Hf", "Hf", "Hf", "Hf", "Hf", "Hf", "Hf", "Hf", "Hf", "Hf", "Hf", "Hf"], "cartesian_positions_angstrom": [[0.335, 3.76, -14.165], [0.66, 0.712, -14.054], [0.677, 6.87, -14.002], [2.47, 3.741, -11.883], [4.959, 8.835, -11.967], [2.504, 0.328, -11.45], [5.047, 5.324, -11.53], [5.037, 2.206, -11.561], [2.506, 7.269, -11.401], [1.238, 8.812, -10.245], [3.874, 3.778, -10.245], [1.205, 3.778, -10.193], [3.74, 8.811, -10.191], [1.239, 1.273, -10.104], [1.243, 6.28, -10.094], [3.814, 1.262, -10.113], [3.819, 6.292, -10.108], [0.813, 8.811, -8.882], [4.216, 8.811, -8.865], [0.825, 3.775, -8.857], [4.216, 3.778, -8.874], [0.821, 1.256, -8.808], [0.821, 6.297, -8.8], [4.217, 1.25, -8.81], [4.219, 6.303, -8.804], [1.181, 7.562, -8.026], [1.181, 10.061, -8.03], [3.854, 2.522, -8.03], [1.18, 5.03, -8.016], [3.855, 7.563, -8.018], [3.857, 10.061, -8.021], [3.852, 5.032, -8.025], [1.179, 2.521, -8.017], [2.517, 7.562, -7.206], [2.518, 10.072, -7.212], [2.516, 5.024, -7.208], [2.518, 2.523, -7.213], [5.033, 2.53, -7.038], [5.034, 5.023, -7.037], [5.036, 7.563, -7.038], [5.038, 10.059, -7.04], [2.518, 3.772, -6.277], [2.516, 1.263, -6.285], [2.519, 6.291, -6.29], [2.518, 8.819, -6.285], [5.035, 1.259, -6.19], [0.0, 6.292, -6.186], [5.033, 3.777, -6.174], [0.0, 8.811, -6.18], [3.764, 1.255, -5.346], [1.269, 1.256, -5.343], [1.271, 3.777, -5.336], [3.763, 3.775, -5.334], [3.763, 6.296, -5.345], [1.274, 6.295, -5.346], [3.763, 8.811, -5.341], [1.273, 8.81, -5.341], [3.764, 2.513, -4.451], [1.272, 5.038, -4.451], [3.764, 5.037, -4.451], [1.271, 7.552, -4.452], [3.764, 7.553, -4.451], [3.764, -0.001, -4.451], [1.272, 2.516, -4.452], [1.272, -0.003, -4.451], [2.518, 7.553, -3.561], [2.518, 0.0, -3.561], [2.518, 2.518, -3.561], [2.518, 5.036, -3.561], [0.0, 7.553, -3.561], [0.0, 0.0, -3.561], [0.0, 2.518, -3.561], [5.036, 5.036, -3.561], [2.518, 8.812, -2.67], [2.518, 1.259, -2.67], [2.518, 3.777, -2.67], [2.518, 6.294, -2.67], [0.0, 8.812, -2.67], [0.0, 1.259, -2.67], [5.036, 3.777, -2.67], [5.036, 6.294, -2.67], [3.777, 6.294, -1.78], [3.777, 8.812, -1.78], [3.777, 1.259, -1.78], [3.777, 3.777, -1.78], [1.259, 6.294, -1.78], [1.259, 8.812, -1.78], [1.259, 1.259, -1.78], [1.259, 3.777, -1.78], [3.777, 7.553, -0.89], [3.777, 10.071, -0.89], [3.777, 2.518, -0.89], [3.777, 5.036, -0.89], [1.259, 7.553, -0.89], [1.259, 10.071, -0.89], [1.259, 2.518, -0.89], [1.259, 5.036, -0.89], [0.0, 5.036, 0.0], [0.0, 7.553, 0.0], [0.0, 0.0, 0.0], [0.0, 2.518, 0.0], [2.518, 5.036, 0.0], [2.518, 7.553, 0.0], [2.518, 0.0, 0.0], [2.518, 2.518, 0.0], [0.0, 6.294, 0.89], [0.0, 8.812, 0.89], [0.0, 1.259, 0.89], [5.036, 3.777, 0.89], [2.518, 6.294, 0.89], [2.518, 8.812, 0.89], [2.518, 1.259, 0.89], [2.518, 3.777, 0.89], [1.259, 3.777, 1.78], [1.259, 6.294, 1.78], [1.259, 8.812, 1.78], [1.259, 1.259, 1.78], [3.777, 3.777, 1.78], [3.777, 6.294, 1.78], [3.777, 8.812, 1.78], [3.777, 1.259, 1.78], [1.259, 5.036, 2.67], [1.259, 7.553, 2.67], [1.259, 0.0, 2.67], [1.259, 2.518, 2.67], [3.777, 5.036, 2.67], [3.777, 7.553, 2.67], [3.777, 0.0, 2.67], [3.777, 2.518, 2.67], [2.518, 2.518, 3.561], [2.518, 5.036, 3.561], [2.518, 7.553, 3.561], [2.518, 0.0, 3.561], [5.036, 2.518, 3.561], [5.036, 5.036, 3.561], [5.036, 7.553, 3.561], [0.0, 0.0, 3.561], [2.519, 1.271, 4.451], [-0.002, 1.271, 4.451], [5.037, 6.307, 4.448], [2.518, 6.306, 4.448], [5.037, 3.763, 4.453], [2.52, 3.763, 4.453], [2.517, 8.8, 4.454], [5.035, 8.801, 4.454], [3.78, 3.76, 5.346], [1.258, 1.276, 5.34], [1.26, 6.307, 5.337], [3.775, 1.273, 5.342], [3.779, 6.306, 5.335], [1.262, 3.759, 5.343], [1.258, 8.803, 5.346], [3.775, 8.805, 5.346], [3.782, 5.04, 6.179], [1.266, 5.036, 6.176], [3.772, 0.01, 6.19], [1.253, 0.01, 6.185], [1.259, 2.512, 6.292], [3.774, 7.547, 6.278], [3.774, 2.508, 6.291], [1.256, 7.551, 6.278], [2.524, 5.04, 7.031], [5.046, 5.037, 7.032], [5.028, 0.004, 7.044], [2.508, 0.013, 7.046], [-0.002, 2.508, 7.215], [2.518, 2.51, 7.223], [5.034, 7.549, 7.204], [2.513, 7.549, 7.198], [5.039, 3.853, 8.002], [2.53, 3.858, 7.999], [-0.015, 8.884, 8.003], [2.509, 8.888, 7.997], [2.52, 6.214, 8.025], [5.048, 6.213, 8.031], [5.031, 1.169, 8.049], [2.508, 1.179, 8.073], [1.271, 4.174, 8.795], [3.788, 4.233, 8.83], [3.747, 9.248, 8.827], [1.25, 9.215, 8.794], [1.276, 5.805, 8.867], [3.785, 5.877, 8.82], [1.244, 0.775, 8.904], [3.773, 0.816, 8.874], [1.31, 3.61, 10.039], [3.802, 3.876, 10.157], [3.7, 8.833, 10.143], [1.205, 8.674, 10.054], [1.336, 6.07, 10.247], [3.795, 6.356, 10.104], [1.206, 1.048, 10.276], [3.8, 1.196, 10.2], [2.448, 7.594, 11.298], [-0.022, 2.569, 11.201], [2.401, 4.372, 11.739], [5.037, 9.684, 11.44], [-0.142, 5.988, 11.832], [2.749, 2.108, 13.509], [2.938, 9.132, 14.03], [2.766, 6.096, 14.109], [5.235, 0.879, 14.207], [5.206, 3.979, 13.989], [5.479, 7.902, 13.895], [2.434, 0.856, 16.377], [2.53, 3.994, 16.17], [2.421, 7.643, 16.846], [5.018, 2.528, 16.908], [5.033, 5.909, 16.358], [4.868, 9.227, 16.567], [2.7, 2.526, 19.024], [3.038, 5.609, 19.098], [3.044, 9.494, 19.228]]}}], "run_times": ["structure search with the learned potential PET-MAD, 2 runs (174 to 213 atoms): 1,360 to 1,489 s each on 16 vCPUs (AMD EPYC, Intel Xeon).", "r²SCAN relaxation in our DFT code (213 atoms): 898 s on 16 vCPUs (AMD EPYC).", "r²SCAN single point in our DFT code (213 atoms): 1,073 s on 16 vCPUs (AMD EPYC)."]}